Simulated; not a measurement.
{"formula": "SrPuO2(TeO3)2", "space_group": "C2/m", "property": "one free layer's structure and bands, and the energy to peel it off the crystal", "method": {"name": "r²SCAN+rVV10, with HSE06 for the gap that is marked so", "program": "dft", "known_error": "Layers with moments or a Hubbard U are all but untested against measurement, and in our tests of r²SCAN+rVV10 on others its exfoliation energies lay within the wide scatter of measurements for three crystals and 35% under the one measurement for a fourth, the gaps of 11 monolayers were on average a fifth narrower than tunnelling spectra give on a substrate (which itself narrows them), and the ionisation energies of three dichalcogenides were within 0.15 eV of the usual values on a substrate, so that with the narrow gaps their affinities came out 0.4 to 0.6 eV too large, while wide-gap BN's ionisation energy was 1.5 eV too small. Those tests were all without HSE06."}, "notes": ["Energies are for each Å² that the layer has in the crystal.", "X lies along the layer's a, and Y along its b.", "The f electrons may fill other orbitals in each run in HSE06 or with spin–orbit coupling, which isn't checked, so those gaps are less sure.", "The layer's other figures leave out spin–orbit coupling.", "The free layer keeps the order of spins that it has within the crystal, and no other was tried.", "The shortest contact between the crystal's layers is Te–O.", "The layer was relaxed with about 14 Å of vacuum between its images, keeping its symmetry, and wasn't tested for distortions or unstable vibrations. Its cell is converged to about 0.3% by its stress, with any steps made between relaxations in fixed cells.", "The space group and the ground state are the bulk crystal's, as are the sizes of the errors in the later notes, though their warnings about the method hold for the layer too.", "The remaining notes are on the crystal's structure and ground state.", "A partly filled 5f shell has several states in r²SCAN, and a calculation can end in one that is up to 0.1 eV per atom above the lowest, with another gap and another ranking of the magnetic orders.", "r²SCAN puts the filled 5f levels of plutonium too high and the empty ones too low, so the real gap may be much wider than r²SCAN's, as it was by 1.5 to 2 eV in our tests of three dioxides.", "With spin–orbit coupling a gap in r²SCAN+rVV10 is usually too narrow, so it needn't be nearer the real one than the gap without.", "r²SCAN+rVV10 can choose the wrong magnetic order, or give one to a crystal that really has none."], "caution": "Some of these results are doubtful; see the notes after them.", "values": {"exfoliation_energy_meV_per_Å2": 40.7, "exfoliation_energy_meV_per_atom": 105, "layer_band_gap_eV": 1.56, "layer_gap_is_direct": false, "layer_least_direct_gap_within_one_spin_eV": 1.72, "layer_valence_top_at": "X", "layer_conduction_bottom_at": "Y", "layer_band_gap_hse06_eV": 3.28, "layer_band_gap_with_spin_orbit_eV": 1.23, "layer_ionisation_energy_eV": 5.77, "layer_electron_affinity_eV": 4.21, "layer_magnetic_order": "ferromagnetic", "layer_net_moment_μB_per_formula_unit": 2.0, "layer_thickness_between_outermost_nuclei_Å": 4.96, "layer_strain_when_freed_percent": {"least": 1.1, "greatest": 3.3}, "layer_spacing_in_the_crystal_Å": 6.17, "shortest_contact_between_layers_Å": 2.89}, "structure": {"free_layer": {"layer_group_in_its_standard_setting": "p2/m11", "cell": {"a": 5.45, "b": 5.932, "gamma": 90.0}, "columns": ["element", "x", "y", "height_Å", "moment_within_its_sphere_μB"], "atoms": [["Sr", 0.0, 0.5, 0.0, 0.0], ["Pu", 0.5, 0.0, 0.0, 1.64], ["Te", 0.5473, 0.5, -2.478, 0.0], ["Te", 0.4527, 0.5, 2.478, 0.0], ["O", 0.2208, 0.5, -2.113, 0.0], ["O", 0.6651, 0.2746, -1.308, -0.01], ["O", 0.6651, 0.7254, -1.308, -0.01], ["O", 0.2268, 0.0, -0.936, -0.1], ["O", 0.7732, 0.0, 0.936, -0.1], ["O", 0.3349, 0.2746, 1.308, -0.01], ["O", 0.3349, 0.7254, 1.308, -0.01], ["O", 0.7792, 0.5, 2.113, 0.0]], "relaxed_in": "r²SCAN+rVV10"}, "bulk_crystal": {"cell": {"a": 13.19, "b": 5.745, "c": 5.389, "beta": 110.64}, "sites": [["Sr", "2a", 0, 0, 0], ["Pu", "2d", 0, 0.5, 0.5], ["Te", "4i", 0.2101, 0, 0.7215], ["O", "4i", 0.1768, 0, 0.3606], ["O", "4i", 0.4303, 0, 0.7284], ["O", "8j", 0.1102, 0.2283, 0.7536]], "relaxed_in": "r²SCAN+rVV10", "starting_structure": "a calculated one from the Alexandria database"}}, "ground_state": {"method": "r²SCAN+rVV10", "program": "dft", "energy_above_hull_meV_per_atom": 106, "magnetic_order": "ferromagnetic", "kind_of_order_is_decided_in_this_method": false}, "notes_on_the_results": {"notes": ["Where the edges lie is less sure than the gap, since other valleys may come close.", "In HSE06, by the DFT code, at the same positions and without spin–orbit coupling, the layer's gap is 3.28 eV. The crystal's gap in HSE06 is 2.97 eV.", "In the DFT code's r²SCAN+rVV10, the layer's gap is 1.23 eV with spin–orbit coupling and 1.56 eV without. The run with the coupling was started with the spins along the layer's normal.", "The layer keeps about the crystal's gap, which suggests that its f electrons fill the same orbitals. If they don't, the exfoliation energy may be far off.", "The remaining notes are on the crystal's structure and ground state.", "The ground state's moments on plutonium are the spins alone, without the orbital moments that spin–orbit coupling brings. The real moments on plutonium, and their order, may be quite different, or they may vanish.", "The magnetic order is undecided, since the lowest states are too close to rank with confidence."]}, "run_times": {"this_property": ["r²SCAN+rVV10 single point, 3 runs (12 atoms, 100 k-points, spin-polarised): 35 to 41 s each on 16 vCPUs (Intel Xeon), summing to 1.9 min.", "r²SCAN+rVV10 single point, 2 runs (12 atoms, 20 k-points, spin-polarised, cell with vacuum): 3.0 to 3.1 min each on 4 vCPUs (Intel Xeon).", "r²SCAN+rVV10 relaxation in a fixed cell, 5 runs (12 atoms, 20 k-points, spin-polarised, cell with vacuum): from 2.3 min (6 steps) to 4.8 min (8 steps) on 16 vCPUs (Intel Xeon), summing to 16 min.", "r²SCAN+rVV10 single point with band energies, 5 runs (12 atoms, spin-polarised, cell with vacuum): from 62 s to 1.9 min (both of those: 20 k-points, bands at 57 k-points) on 16 vCPUs (Intel Xeon), summing to 7.6 min.", "HSE06 single point with band energies, 3 runs (12 atoms, spin-polarised): from 3.1 min (48 k-points, bands at 6 k-points) to 3.6 min (12 k-points, bands at 3 k-points, cell with vacuum) on 16 vCPUs, summing to 10 min.", "HSE06 single point with band energies (12 atoms, 12 k-points, bands at 3 k-points, spin-polarised, cell with vacuum): 3.7 min on 32 vCPUs (Intel Xeon).", "PBEsol+U single point, 5 runs (12 atoms, spin-polarised): from 11 s (16 k-points) to 45 s (9 k-points, cell with vacuum) on 4 vCPUs (Intel Xeon), summing to 2.3 min.", "PBEsol+U single point (12 atoms, 9 k-points, spin-polarised, cell with vacuum): 25 s on 16 vCPUs (Intel Xeon).", "PBEsol+U search for the lowest filling of the orbitals, 2 runs (12 atoms, spin-polarised, light settings): 81 s (16 k-points) and 2.9 min (9 k-points, cell with vacuum) on 4 vCPUs (Intel Xeon).", "r²SCAN+rVV10+SOC single point with band energies, 2 runs (12 atoms, 12 k-points, cell with vacuum): 2.8 min (bands at 16 k-points) and 5.2 min (with a search for the band edges over many further k-points) on 16 vCPUs (Intel Xeon).", "Together these used 14 vCPU-hours."]}}